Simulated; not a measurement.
{"kind": "the pinning of a ferroelectric domain wall by a point defect", "material": "HfO₂", "phase": "the polar orthorhombic phase (Pca2₁), with its long axis a, its polar and spacer layers of oxygen stacked along b, and its polar axis c. Its non-polar parent is taken as the cubic fluorite", "condition": "on its own relaxed lattice", "wall": "180° wall on (100), with the tetragonal pattern reversed and the polar layers in register", "domains": "B is A under the operation (a,b,−c) about a cation's site of the cubic fluorite. The tetragonal pattern is the oxygen columns' alternating shift along a.", "route": "As the wall moves, the threefold oxygens pass through the cations' plane, into the next tetrahedron along c.", "defect": "a vacancy of O, with a charge of +1", "site": "at (0.25, 0.75, 0.25) of the non-polar parent's cell. The oxygen's site has 3 cation neighbours in A and 3 in B", "method": "Plane-wave PAW DFT at 0 K, with no applied field and no zero-point energy, in our DFT code, whose builds are named with the runs below. The main method is r²SCAN+rVV10, on whose forces the structures were relaxed. The periodic cell has 192 sites and two walls, and is 42 Å long. Its vectors are held at the clean cell's, midway through a step. The defect repeats every 7.1 Å along the wall, one to 51 Å², and every energy is for that area. A uniform background balances its charge, with no correction. Its images make a charged sheet, whose field can attract a wall that is more polarisable than a domain. One wall was put at 6 places, 2.6 Å apart. At each, the defect began on its own site, wherever the switching had carried that, and its diffusion wasn't searched. Deep in a domain the defect lies 11.8 Å or more from either wall. Each time DFT relaxed it, the learned potential PET-MAD then relaxed 11 shaken copies, and DFT tried the lowest other forms that it found, and those from the wall's other places, if any. PET-MAD also relaxed up to 22 starts each time with one nearby oxygen moved by about 1 Å. DFT tried up to three low forms from those, and any like forms from the other places, short of a hop, which lowered none of the structures. Switching carries the defect along, and a wall that leaves it behind wasn't calculated. A wall's stated distance leaves out any slide or lean of under a fifth of a step. At its lowest place, the host's moves and any empty site count from a clean cell whose wall lies only about there, which can shift them by 0.1 Å or more. A climbing elastic band joins each place to the next. It began on the clean wall's path, and on another too where PET-MAD found a lower one from other orders of the moving rows. The values in r²SCAN, PBEsol, LDA and HSE06 are single points on the main method's structures, stretched to each one's own lattice, which tend to agree better than separate relaxations would. Our DFT code's energies are on a shifted 2×2×1 k-mesh, at a cutoff of 540 eV (510 in HSE06). Its search for lower electronic states was on for each of those points, and the defect's were spin-polarised.", "numerical_checks": "For 55 cases in AlN, GaN and ZnO, a cell of 1.5 or 2 times the area, with longer columns, changed 54 bindings by 0.012 eV on average (7% of their mean size, and 0.15 eV at most, though some under 0.04 eV rose by half or more), and one by 0.22 eV, or 46% (GaN's N vacancy with a charge of +3, which took another form in the wider cell). But the barrier through the defect, less the clean wall's, fell in 46 of the 47 that have one, on average by about 100% of its mean size, and in nine enough to change its sign. For three defects in PbTiO₃, at 2.25 times the area, those two changes were 27% and 87%. For six at HfO₂'s Pbca wall, at twice the area, they were 7% and 104%, and for a charged vacancy the second changed sign. At another of HfO₂'s (010) walls three bindings fell by 8 to 38%, most for a charged vacancy that had held the wall partway through a step. So barriers, and such bindings, hold only for the cell that is named. Other walls of fluorites, and the niobates, hadn't been compared so. In 16 cases VASP's bindings on the same structures differed by 4% on average. Three times as many shaken copies changed none of 15 defects in AlN, HfO₂ and PbTiO₃ by over 1 meV, but shakes can miss a lower form altogether. Only fluorites can have had such starts, and the method says if they did. ", "series": ["The 180° wall on (100), with the tetragonal pattern reversed and the polar layers in register, moving so that the threefold oxygens pass through the cations' plane, into the next tetrahedron along c, in HfO₂, on its own relaxed lattice, with a defect at (0.25, 0.75, 0.25) of the non-polar parent's cell, in a supercell of 192 sites, changing the defect", "The 180° wall on (100), with the tetragonal pattern reversed and the polar layers in register, moving so that the threefold oxygens pass through the cations' plane, into the next tetrahedron along c, with a vacancy of O, with a charge of +1, at (0.25, 0.75, 0.25) of the non-polar parent's cell, in a supercell of 192 sites, changing the crystal"], "lab_check": "No measured wall energy, barrier or binding energy was found for HfO₂ or ZrO₂, so these values are unchecked. Of the first twelve 180° walls calculated in Hf₀.₅Zr₀.₅O₂, the main method's lowest is the one that is locally Pbca, which is the one that has been imaged (PMC8814215). That is a weak test, since earlier calculations agree. A preprint's line scans find more La at two of HfO₂'s walls than in the domains (arXiv:2603.15041), and our mark, set beforehand, was that La paired with a vacancy binds by over 0.05 eV at more than half of the walls. It does so at four of the six that were calculated, one of them by only 0.07 eV, and the other two give no binding, since the vacancy hops. That too is weak, as it tests only a sign, and our rule for telling a hop was settled after those runs.", "doubts": ["Some of these results are doubtful; see the notes after them."], "frame": "The wall lies in the xy plane, with the domain A above it and B below, and a step moves it upwards, so that B grows. From the non-polar parent, A's cations are shifted against its anions towards +x, and B's towards −x, and at a 90° wall both towards +z as well. A row is a line of atoms along x.", "meanings": "The binding energy is how far the lowest of the wall's places lies below the defect deep in the domain that it prefers. It's about zero or negative for a defect that repels the wall. It's counted from the named site, and another may be far lower even in a domain. The highest climb is the largest rise from any place to a later one as the wall passes, where steps beyond those calculated are taken to have the clean barrier.", "binding_energy_eV": {"r²SCAN+rVV10": 0.571, "r²SCAN": 0.596, "PBEsol": 0.557, "LDA": 0.564, "HSE06": 0.615}, "energy_deep_in_B_less_that_deep_in_A_eV": {"r²SCAN+rVV10": 0.0, "r²SCAN": 0.001, "PBEsol": 0.001, "LDA": 0.001, "HSE06": 0.002}, "clean_wall's_barrier_eV": {"r²SCAN+rVV10": 0.097, "r²SCAN": 0.09, "PBEsol": 0.103, "LDA": 0.124, "HSE06": 0.098}, "highest_climb_to_pass_the_defect_upwards_and_downwards_eV": {"r²SCAN+rVV10": [0.7, 0.685], "r²SCAN": [0.716, 0.704], "PBEsol": [0.693, 0.676], "LDA": [0.723, 0.702], "HSE06": [0.744, 0.733]}, "agreement": "The methods agree on the sign of the defect's binding energy to the wall, and span 9% of the largest value. The methods agree on the sign of the highest climb to pass the defect, in the harder direction, less the clean wall's barrier, and span 9% of the largest value.", "as_the_wall_passes": {"states": ["defect deep in A", "wall 5.2 Å below the defect", "top of band 1", "wall 2.6 Å below the defect", "top of band 2", "wall 0.0 Å above the defect", "top of band 3", "wall 5.2 Å above the defect", "top of band 4", "wall 7.8 Å above the defect", "defect deep in B"], "energies_eV": {"r²SCAN+rVV10": [0.0, -0.008, 0.113, -0.023, 0.087, -0.571, 0.096, 0.062, 0.128, 0.019, 0.0], "r²SCAN": [0.0, -0.008, 0.108, -0.022, 0.071, -0.596, 0.088, 0.06, 0.12, 0.019, 0.001], "PBEsol": [0.0, -0.01, 0.118, -0.029, 0.082, -0.557, 0.093, 0.064, 0.135, 0.02, 0.001], "LDA": [0.0, -0.011, 0.137, -0.033, 0.105, -0.564, 0.108, 0.07, 0.159, 0.021, 0.001], "HSE06": [0.0, -0.008, 0.118, -0.024, 0.071, -0.615, 0.094, 0.063, 0.129, 0.02, 0.002]}}, "in_r²SCAN+rVV10": {"clean_wall_energy_mJ_per_m2": 268, "single_domain": {"lattice_Å": {"a": 5.231, "b": 5.018, "c": 5.043}, "change_of_polarisation_as_the_wall_passes_by_Berry_phases_µC_per_cm2": 136.1}, "deep_in_A": {"a vacancy of O": {"distances_of_the_nearest_counter_ions_from_the_empty_site_Å": [2.1, 2.23, 2.24, 3.24]}, "furthest_move_of_a_host_atom": "O, by 0.17 Å"}, "deep_in_B": {"a vacancy of O": {"distances_of_the_nearest_counter_ions_from_the_empty_site_Å": [2.1, 2.23, 2.24, 3.25]}, "furthest_move_of_a_host_atom": "O, by 0.17 Å"}, "at_the_lowest_of_the_wall's_places": {"a vacancy of O": {"distances_of_the_nearest_counter_ions_from_the_empty_site_Å": [2.1, 2.12, 2.41, 3.07]}, "furthest_move_of_a_host_atom": "O, by 0.34 Å"}}, "from_the_last_filled_level_to_the_first_empty_one_on_the_k-mesh_deep_in_A_deep_in_B_and_at_the_lowest_place_eV": {"about": "The charged sheet bends the bands across this cell, which can narrow these by 1 eV or more, and in a squat cell its images can widen them. So they're neither the crystal's gap nor a lone defect's level.", "r²SCAN+rVV10": [1.46, 1.46, 1.35], "HSE06": [2.05, 2.05, 1.93], "with_the_walls_and_no_defect": {"r²SCAN+rVV10": 4.75, "HSE06": 5.88}}, "structure_in_r²SCAN+rVV10": {"about": "The atoms within 3.9 Å of the defect at the lowest of the wall's places, in Å from it.", "atoms": ["Hf -0.372 -1.931 0.749", "Hf -0.171 0.872 -1.920", "O 1.699 -0.077 -1.325", "Hf 2.204 0.879 0.424", "O 0.316 -0.845 2.341", "O -1.536 2.015 -0.728", "O 0.920 1.737 1.781", "O 0.974 2.369 -0.723", "O -2.260 -0.943 1.113", "O -0.782 -0.922 -2.589", "O 0.975 -2.611 -0.715", "Hf -2.933 0.825 0.399", "O -1.609 1.809 1.916", "O 2.748 -0.933 1.131", "Hf -0.365 3.168 0.725", "Hf -0.355 0.838 3.334", "O -1.540 -2.998 -0.767", "O -3.121 -0.008 -1.485", "Hf 2.306 -1.843 -2.203", "O 0.911 -3.268 1.830", "O 1.073 1.780 -3.280"]}, "notes_on_the_results": {"doubts": ["From 1 of its places all or part of the flat wall leant or moved, as it relaxed or in the search for lower forms."]}, "run_times": ["r²SCAN+rVV10 relaxation of the unit cell in our DFT code, with starts or steps proposed by the learned potential PET-MAD, and its Berry phases (12 atoms): 73 s on 8 vCPUs (AMD EPYC).", "r²SCAN+rVV10 relaxations and elastic bands of a clean wall in our DFT code, with starts or steps proposed by the learned potential PET-MAD (96 atoms): 1,931 s on 8 vCPUs (AMD EPYC).", "r²SCAN+rVV10 single points in our DFT code, with a search for lower electronic states (96 atoms): 954 s on 8 vCPUs (AMD EPYC).", "r²SCAN+rVV10 relaxations and elastic bands of the clean wall in the defect's cell, in our DFT code, with starts or steps proposed by the learned potential PET-MAD (192 atoms): 4,336 s on 32 vCPUs (AMD EPYC).", "r²SCAN+rVV10 relaxations of the defect with the wall at one place, in our DFT code, with starts or steps proposed by the learned potential PET-MAD, 8 runs (191 atoms): 297 to 1,121 s each on 32 vCPUs (Intel Xeon).", "r²SCAN+rVV10 relaxations in our DFT code, where the defect's forms at the wall's places differed, from each other's (191 atoms): 1,874 s on 32 vCPUs (Intel Xeon).", "a search by the learned potential PET-MAD for forms of the defect with one anion moved far, and r²SCAN+rVV10 relaxations in our DFT code of any low ones, 8 runs (191 atoms): 205 to 1,580 s each on 32 vCPUs (Intel Xeon).", "r²SCAN+rVV10 elastic bands of one step of the wall, in our DFT code, with starts or steps proposed by the learned potential PET-MAD, 4 runs (191 atoms): 1,915 to 9,999 s each on 32 vCPUs (AMD EPYC, Intel Xeon).", "r²SCAN+rVV10 single points in our DFT code, with a search for lower electronic states, 2 runs (191 to 192 atoms): 1,723 to 4,275 s each on 32 vCPUs (AMD EPYC 9755, Intel Xeon).", "r²SCAN relaxation of the unit cell in our DFT code, with starts or steps proposed by the learned potential PET-MAD, and its Berry phases (12 atoms): 61 s on 8 vCPUs (AMD EPYC).", "r²SCAN single points in our DFT code, with a search for lower electronic states, 2 runs (191 to 192 atoms): 1,683 to 3,103 s each on 32 vCPUs (AMD EPYC, AMD EPYC 9755).", "PBEsol relaxation of the unit cell in our DFT code, with starts or steps proposed by the learned potential PET-MAD, and its Berry phases (12 atoms): 63 s on 8 vCPUs (AMD EPYC).", "PBEsol single points in our DFT code, with a search for lower electronic states, 2 runs (191 to 192 atoms): 450 to 2,367 s each on 32 vCPUs (AMD EPYC, AMD EPYC 9755).", "LDA relaxation of the unit cell in our DFT code, with starts or steps proposed by the learned potential PET-MAD, and its Berry phases (12 atoms): 55 s on 8 vCPUs (AMD EPYC).", "LDA single points in our DFT code, with a search for lower electronic states, 2 runs (191 to 192 atoms): 408 to 2,235 s each on 32 vCPUs (AMD EPYC, AMD EPYC 9755).", "HSE06 relaxation of the unit cell in our DFT code, with starts or steps proposed by the learned potential PET-MAD (12 atoms): 63 s on 8 vCPUs (AMD EPYC).", "HSE06 single points in our DFT code, with a search for lower electronic states, 2 runs (191 to 192 atoms): 196 to 606 s each on one H100."]}